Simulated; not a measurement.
{"formula": "Bi2CdGeO6", "space_group": "Pbcn", "property": "band gap under pressure", "method": {"name": "r²SCAN, from cells of slightly less and more volume with the shape and atoms relaxed, at 0 K", "program": "dft", "known_error": "In our tests of r²SCAN on nine mostly stiff crystals without moments, the gap's dE/d ln V was on average 1.0 eV from the measured one and its dE/dP 7 meV per GPa, though a soft crystal's error per GPa can be many times that."}, "notes": ["The slopes leave out spin–orbit coupling, which can change them.", "The remaining notes are on the crystal's structure and ground state.", "The gap of an oxide of Zn, Cd, In or tetravalent Sn in r²SCAN is often half the real one.", "With spin–orbit coupling a gap in r²SCAN is usually too narrow, so it needn't be nearer the real one than the gap without."], "caution": "Some of these results are doubtful; see the notes after them.", "structure": {"cell": {"a": 10.507, "b": 10.136, "c": 5.629}, "sites": [["Bi", "8d", 0.2416, 0.1094, 0.2113], ["Cd", "4c", 0, 0.3887, 0.25], ["Ge", "4c", 0, 0.8481, 0.25], ["O", "8d", 0.0732, 0.2492, 0.5314], ["O", "8d", 0.1227, 0.0529, 0.8699], ["O", "8d", 0.1474, 0.4713, 0.0094]], "relaxed_in": "r²SCAN", "starting_structure": "a calculated one from the Materials Project"}, "values": {"gap_slope_with_pressure_meV_per_GPa": 9.9, "gap_slope_with_log_volume_eV": -0.73, "least_direct_gap_slope_with_log_volume_eV": -0.73, "hydrostatic_bulk_modulus_GPa": 73.3}, "ground_state": {"method": "r²SCAN", "program": "dft", "energy_above_hull_meV_per_atom": 0, "band_gap_eV": 2.45, "band_gap_with_spin_orbit_eV": 2.27, "magnetic_order": "none"}, "notes_on_the_results": {"notes": ["With 2% less and more volume (steps of 0.02 in ln V), and the shape and atoms relaxed, the pressure changes by +1.53 and −1.41 GPa, which is a bulk modulus of 73.3 GPa. Each 1% of volume changes a by 0.04%, b by 0.71% and c by 0.25%.", "The r²SCAN gap changes by +15 meV when squeezed and by −14 meV when stretched, so dE/d ln V is −0.73 eV and dE/dP is 9.9 meV per GPa.", "The gap stays direct, so the least direct gap has nearly the same slope.", "Its elastic constants didn't settle whether the structure is mechanically stable, and these results are for it with its symmetry kept.", "A slope of under 1 eV in the volume is within the method's error, so even its sign is unsure.", "The remaining notes are on the crystal's structure and ground state.", "The ground state's band edges weren't searched for again with spin–orbit coupling, so its gap with that may be too wide."]}, "run_times": {"this_property": ["r²SCAN relaxation in a fixed cell, 6 runs (40 atoms, 72 k-points): from 36 s (1 step) to 2.3 min (6 steps) on 16 vCPUs (Intel Xeon), summing to 9.4 min.", "r²SCAN single point with band energies, 3 runs (40 atoms, 16 k-points, bands at 68 k-points): 31 to 65 s each on 16 vCPUs (Intel Xeon), summing to 2.5 min.", "Together these used 3.2 vCPU-hours."]}}